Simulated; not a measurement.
{"formula": "Na6Ca3U2O12", "space_group": "C2", "property": "orbital make-up of the electronic states", "method": {"name": "r²SCAN, with Löwdin's projections of the states", "program": "our DFT code", "known_error": "In our tests on 61 crystals, our DFT code and VASP agreed within 0.05 eV on a centre and 1 point on a share nine times in ten, but another choice of orbitals often changes a share by 10 to 60% of itself, and typically moves a centre by 0.1 eV, or by 0.3 for an early metal's d and 0.7 for a metal's p."}, "notes": ["Our DFT code projects the states on free atoms' orbitals, made orthogonal by Löwdin's method, and our own script averages over energy, so counts and shares are approximate.", "A shell's centre is the mean energy of the middle 80% of its filled states, over all its element's atoms, and its marks are the means around their 10% and 90% points. Its count includes its share of the bonds, so a formally empty shell has one too.", "What a shell has below the lowest energy that is counted, as in the 2s bands of N, O and F, is left out, so its count can be short.", "Energies are from the valence-band top, and states are counted down to −12 eV. A shell may have gaps between its marks, so its centre is a mean and needn't be a level. Weight in a distant band can pull a mark far out, and the centre too.", "In reality the 5f states of U are much changed by spin–orbit coupling and by correlation, which are left out, so their figures are only a rough guide.", "The shares of the highest filled and the lowest empty state are means over any states that are degenerate with them. Those within 0.3 eV can differ, since a flatter band nearby can outweigh that state.", "The rest of the states lies in shells that aren't named, such as most elements' outer s, or in no orbital, as between the atoms. Most metals' empty p shells aren't projected on, so their neighbours' counts and shares take in part of that weight.", "The empty d shell of Ca is projected on for the shares, and not for the counts.", "The d shells of Ca and U are wide enough to take in part of the neighbours' states, so their weight in the filled states can be too high.", "The remaining notes are on the crystal's structure and ground state.", "Where empty 5f levels set the gap, that in r²SCAN can be far narrower than a hybrid functional's, and we haven't tested it against measurement.", "With spin–orbit coupling a gap in r²SCAN is usually too narrow, so it needn't be nearer the real one than the gap without."], "values": {"filled_shells": {"U 6d": {"electrons_per_atom": 1.8, "centre_eV": -2.93, "lower_mark_eV": -3.4, "upper_mark_eV": -2.2}, "U 5f": {"electrons_per_atom": 2.5, "centre_eV": -1.67, "lower_mark_eV": -2.5, "upper_mark_eV": -0.6}, "O 2p": {"electrons_per_atom": 4.9, "centre_eV": -1.76, "lower_mark_eV": -3.1, "upper_mark_eV": -0.5}}, "shares_within_0.3_eV_of_the_valence_band_top_percent": {"O 2p": 83, "U 5f": 7, "Ca 3d": 2, "the rest": 8}, "shares_within_0.3_eV_of_the_conduction_band_bottom_percent": {"U 5f": 98, "O 2p": 1, "Ca 3d": 1}, "shares_of_the_highest_filled_state_percent": {"O 2p": 82, "U 5f": 8, "Ca 3d": 2, "the rest": 8}, "shares_of_the_lowest_empty_state_percent": {"U 5f": 98, "Ca 3d": 1, "O 2p": 1}}, "structure": {"cell": {"a": 6.681, "b": 20.25, "c": 5.852, "beta": 124.61}, "sites": [["Na", "2a", 0, 0, 0], ["Na", "2a", 0, 0.1493, 0], ["Na", "2a", 0, 0.3166, 0], ["Na", "2b", 0, 0.2349, 0.5], ["Na", "2b", 0, 0.4021, 0.5], ["Na", "2b", 0, 0.5685, 0.5], ["Ca", "2a", 0, 0.4895, 0], ["Ca", "2a", 0, 0.8236, 0], ["Ca", "2b", 0, 0.738, 0.5], ["U", "2a", 0, 0.6535, 0], ["U", "2b", 0, 0.9079, 0.5], ["O", "4c", 0.2001, 0.6614, 0.4201], ["O", "4c", 0.2004, 0.5786, 0.97], ["O", "4c", 0.2106, 0.83, 0.4862], ["O", "4c", 0.2198, 0.7329, 0.9913], ["O", "4c", 0.2192, 0.9056, 0.9404], ["O", "4c", 0.24, 0.9731, 0.5161]], "relaxed_in": "r²SCAN", "starting_structure": "a calculated one from the Materials Project"}, "ground_state": {"method": "r²SCAN", "program": "our DFT code", "energy_above_hull_meV_per_atom": 37, "magnetic_order": "none"}, "run_times": {"this_property": ["Our DFT code, r²SCAN single point with density of states, 2 runs (23 atoms, 5×5×5 k-mesh, 11×11×11 k-mesh for the density of states): 5.2 to 6.7 min each on 16 vCPUs (Intel Xeon).", "Of these, the runs added for the analysis of the shells (methods run: r²SCAN) used 1.8 vCPU-hours.", "Of these, the runs added for the analysis of the band edges (methods run: r²SCAN) used 82 vCPU-minutes.", "A calculation may also rest on runs that weren't added for it."]}}